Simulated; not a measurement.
{"formula": "Zn2Ga3Al", "space_group": "Cmmm", "property": "relaxed structure and formation energy", "method": {"name": "r²SCAN", "program": "dft", "known_error": "On alloys and other crystals with few anions or none in our tests, it missed measured formation enthalpies by 0.05 eV per atom and volumes by 1.5% on average. Its competing phases and elements may have used any of our builds. Put on one zero, their energies agreed within 0.13 meV per atom in nine of ten, but about one magnetic run in fifty ended in another state."}, "notes": ["A learned potential took the relaxation's first steps, and DFT finished it. No distortion of lower symmetry was looked for, except any that an order of spins or orbitals brings, so the crystal may be unstable against one.", "The hull is built from a list of measured and predicted phases of these elements, in the same method. Most of those were relaxed by a learned potential and then loosely by DFT, which in a few left the potential's cell as it was.", "The states at the Fermi level are averaged over about 0.1 eV.", "A label such as Ga1 counts that element's sites, in the structure's order.", "The formation energy is relative to hcp Zn, α-Ga and fcc Al.", "Our list of phases has no other structure of this formula, so none was compared."], "values": {"formation_energy_eV_per_atom": 0.142, "energy_above_hull_meV_per_atom": 142, "cohesive_energy_eV_per_atom": 2.37, "band_gap_eV": 0.0, "states_at_fermi_level_per_eV_per_atom": 0.39, "unenhanced_sommerfeld_coefficient_mJ_per_K2_per_mol_of_atoms": 0.91, "density_g_per_cm3": 6.01, "volume_Å3_per_atom": 16.89, "magnetic_order": "none", "dimensions_of_bonding": 3, "is_polar": false, "nearest_neighbours_Å": {"Zn–Zn": 2.54, "Ga–Ga": 2.57, "Zn–Al": 2.59}, "neighbours": {"Zn": "3 Zn (1 at 2.54 and 2 at 2.89 Å), 3 Al (1 at 2.59 and 2 at 2.86 Å) and 4 Ga (2 at 2.86 and 2 at 2.87 Å)", "Ga1": "6 Ga (2 at 2.57 and 4 at 2.87 Å) and 4 Zn at 2.86 Å", "Ga2": "6 Ga (1 at 2.57, 1 at 2.58 and 4 at 2.87 Å), 2 Al at 2.86 Å and 2 Zn at 2.87 Å", "Al": "6 Zn (2 at 2.59 and 4 at 2.86 Å) and 4 Ga at 2.86 Å"}, "lowest_mixture_of_other_formulas": [{"formula": "Ga", "share_of_atoms": 0.5}, {"formula": "Zn", "share_of_atoms": 0.333}, {"formula": "Al", "share_of_atoms": 0.167}], "energy_above_that_mixture_meV_per_atom": 142}, "structure": {"cell": {"a": 5.133, "b": 7.715, "c": 5.118}, "sites": [["Zn", "4i", 0, 0.3355, 0], ["Ga", "2c", 0.5, 0, 0.5], ["Ga", "4j", 0, 0.167, 0.5], ["Al", "2a", 0, 0, 0]], "relaxed_in": "r²SCAN", "before_relaxation": {"source": "a calculated one from the Alexandria database", "space_group": "Cmmm", "cell": {"a": 4.929, "b": 8.333, "c": 5.156}, "sites": [["Zn", "4i", 0, 0.3327, 0], ["Ga", "2c", 0.5, 0, 0.5], ["Ga", "4j", 0, 0.1659, 0.5], ["Al", "2a", 0, 0, 0]]}}, "notes_on_the_results": {"notes": ["No lower state came from starting with parallel spins."]}, "run_times": {"relaxation_and_ground_state": ["The learned potential PET-MAD, first guess at the structure, which DFT may not use (6 atoms): 13 s on 4 vCPUs (AMD EPYC).", "r²SCAN single point, 4 runs (6 atoms): from 7 s (300 k-points, light settings) to 10 s (300 k-points, spin-polarised, light settings) on 4 vCPUs, summing to 35 s.", "r²SCAN relaxation, 2 runs (6 atoms, 384 k-points): 14 s (5 steps) and 23 s (10 steps) on 4 vCPUs (AMD EPYC).", "r²SCAN relaxation (6 atoms, 960 k-points, 10 steps): 16 s on 16 vCPUs (AMD EPYC).", "r²SCAN single point with band energies (6 atoms, 432 k-points, bands at 332 k-points): 8 s on 16 vCPUs (AMD EPYC).", "Together these used 12 vCPU-minutes."]}}